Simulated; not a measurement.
{"formula": "MnGa2I2Cl6", "space_group": "C2/m", "property": "relaxed structure and formation energy", "method": {"name": "r²SCAN+U+rVV10 (U = 1.7 eV on Mn)", "program": "dft", "known_error": "On oxides and halides with a U in our tests, it missed measured formation enthalpies by 0.03 eV per atom and volumes by 2% on average. Its competing phases and elements may have used any of our builds. Put on one zero, their energies agreed within 0.13 meV per atom in nine of ten, but about one magnetic run in fifty ended in another state."}, "notes": ["The values with spin–orbit coupling rest on a further run, with no atom moved and the spins started along c. All the others leave it out.", "The hull is built from a list of measured and predicted phases of these elements, in the same method. Most of those were relaxed by a learned potential and then loosely by DFT, which in a few left the potential's cell as it was.", "The energies of the metals with a U, and of O₂, F₂ and Cl₂, each have a shift that is fitted to measured formation enthalpies.", "A label such as Cl1 counts that element's sites, in the structure's order.", "Our list of phases has no other structure of this formula, so none was compared.", "In our tests on five chlorides and bromides, the gap in r²SCAN with a U was up to 1.5 eV too narrow.", "With spin–orbit coupling a gap in r²SCAN+U+rVV10 is usually too narrow, so it needn't be nearer the real one than the gap without.", "r²SCAN+U+rVV10 can choose the wrong magnetic order, or give one to a crystal that really has none."], "caution": "Some of these results are doubtful; see the notes after them.", "structure": {"cell": {"a": 12.499, "b": 8.796, "c": 5.969, "beta": 93.29}, "sites": [["Mn", "2a", 0, 0, 0], ["Ga", "4i", 0.19, 0, 0.6276], ["I", "4i", 0.3819, 0, 0.7497], ["Cl", "4i", 0.1735, 0, 0.256], ["Cl", "8j", 0.0938, 0.191, 0.7574]], "relaxed_in": "r²SCAN+U+rVV10 (U = 1.7 eV on Mn)", "before_relaxation": {"source": "a calculated one from the Open Quantum Materials Database", "space_group": "C2/m", "cell": {"a": 12.201, "b": 9.721, "c": 6.049, "beta": 94.14}, "sites": [["Mn", "2a", 0, 0, 0], ["Ga", "4i", 0.1951, 0, 0.6391], ["I", "4i", 0.3934, 0, 0.7646], ["Cl", "4i", 0.176, 0, 0.2688], ["Cl", "8j", 0.0953, 0.1737, 0.7701]]}}, "values": {"formation_energy_eV_per_atom": -1.208, "energy_above_hull_meV_per_atom": 5, "band_gap_eV": 3.16, "gap_is_direct": false, "least_direct_gap_eV": 3.17, "density_g_per_cm3": 3.35, "volume_Å3_per_atom": 29.78, "magnetic_order": "ferromagnetic", "kind_of_order_is_decided_in_this_method": false, "net_moment_μB_per_formula_unit": 5.0, "formation_energy_with_spin_orbit_eV_per_atom": -1.205, "band_gap_with_spin_orbit_eV": 2.96, "dimensions_of_bonding": 1, "is_polar": false, "nearest_neighbours_Å": {"Ga–Cl": 2.22, "Ga–I": 2.47, "Mn–Cl": 2.55}, "neighbours": {"Mn": "6 Cl (4 at 2.55 and 2 at 2.58 Å) [MnCl₆ octahedron, angles 83 to 97°]", "Ga": "3 Cl (1 at 2.22 and 2 at 2.23 Å) and 1 I at 2.47 Å [GaCl₃I tetrahedron, angles 98 to 116°]", "I": "1 Ga at 2.47 Å", "Cl1": "1 Ga at 2.22 Å and 1 Mn at 2.58 Å (Ga–Cl–Mn 128°)", "Cl2": "1 Ga at 2.23 Å and 1 Mn at 2.55 Å (Ga–Cl–Mn 89°)"}, "shortest_distances_of_other_pairs_Å": {"Mn–Ga": 3.35}, "lowest_mixture_of_other_formulas": [{"formula": "MnGa2Cl8", "space_group": "C2/c", "share_of_atoms": 0.667, "formation_energy_eV_per_atom": -1.399, "structure_is_from": "Alexandria"}, {"formula": "GaI3", "space_group": "P2_1/c", "share_of_atoms": 0.242, "formation_energy_eV_per_atom": -0.543, "structure_is_from": "the Materials Project"}, {"formula": "MnCl2", "space_group": "R-3m", "share_of_atoms": 0.091, "formation_energy_eV_per_atom": -1.635, "structure_is_from": "the Materials Project"}], "energy_above_that_mixture_meV_per_atom": 5}, "notes_on_the_results": {"notes": ["DFT reaches this structure both by itself and after a learned potential has taken the relaxation's first steps. No distortion of lower symmetry was looked for, except any that an order of spins or orbitals brings, so the crystal may be unstable against one.", "Another state ties with parallel spins, which are shown by convention.", "The lowest orders that were compared lie within 1 meV per magnetic atom of each other, so in this method the crystal would order only below about 10 K, if at all, unless other pairs of spins couple more strongly.", "Through its 6 Cl, Mn shares edges with 2 Ga, and corners with 2 Ga. Through its 1 I and 3 Cl, Ga shares an edge with 1 Mn, and a corner with 1 Mn.", "The strongest bonds, judged by their lengths, form chains, and the shortest contact between those is I–Cl at 3.79 Å.", "The formation energy is relative to Mn's fitted energy, α-Ga, solid I₂ and Cl₂'s fitted energy.", "The magnetic order is undecided, since the lowest states are too close to rank with confidence.", "The gap depends on the order: in r²SCAN+U+rVV10 and on the same k-points, another state, with opposed spins and no net moment, has a gap that is 0.09 eV wider.", "Occupations of the d shells' natural orbitals, out of 1 for each spin, with U = 1.7 eV on Mn: Mn, majority 1.00 × 4, 0.99 and minority 0.10, 0.09, 0.02 × 3.", "The band gap runs from the top of the valence bands at the zone-boundary point k = (0.5, 0.5, 0) in the majority spin to the bottom of the conduction bands at Γ in the other. The least direct gap within one spin lies at Γ. Here k is in the reciprocal axes of the conventional cell."]}, "run_times": {"relaxation_and_ground_state": ["The learned potential PET-OMat, first guess at the structure, which DFT may not use (11 atoms): 9 s on 4 vCPUs (Intel Xeon).", "r²SCAN+U+rVV10 single point, 6 runs (11 atoms, spin-polarised): from 17 s (32 k-points, light settings) to 39 s (30 k-points) on 4 vCPUs (Intel Xeon), summing to 2.5 min.", "r²SCAN+U+rVV10 single point, 11 runs (spin-polarised, light settings): from 5 s (22 atoms, 16 k-points) to 47 s (22 atoms, 45 k-points) on 16 vCPUs, summing to 3.0 min.", "r²SCAN+U+rVV10 relaxation, 9 runs (spin-polarised): from 9 s (11 atoms, 24 k-points, 2 steps) to 59 s (22 atoms, 72 k-points, 2 steps) on 16 vCPUs, summing to 3.3 min.", "r²SCAN+U+rVV10 single point with band energies, 3 runs (11 atoms, spin-polarised): from 11 s (24 k-points, bands at 16 k-points) to 13 s (144 k-points, bands at 79 k-points) on 16 vCPUs, summing to 36 s.", "r²SCAN+U+rVV10+SOC single point with band energies, 2 runs (11 atoms, 24 k-points): 26 s (with a search for the band edges over many further k-points) and 32 s (bands at 16 k-points) on 16 vCPUs (Intel Xeon).", "Together these used 2.3 vCPU-hours."]}}